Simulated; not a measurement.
{"formula": "Y4IrIn", "space_group": "F-43m", "property": "surface energy and work function", "of": {"face": "(1 1 0)", "terminations": ["5 Y, with Ir at 0.25 Å beneath it as cut", "In, with Y6Ir2In2 at 1.61 Å beneath it as cut"]}, "method": {"name": "r²SCAN on a slab", "program": "dft"}, "notes": ["The slab's two sides differ, so its energy and stress are their means, and any pair of numbers is in the order of the terminations.", "The slab is bare and stoichiometric. A learned potential (PET-OMat) chose its cut and starting positions, from which r²SCAN relaxed it, with its middle held.", "The values leave out spin–orbit coupling."], "caution": "Some of these results are doubtful; see the notes after them.", "structure": {"cell": {"a": 13.688}, "sites": [["Y", "16e", 0.0987, 0.0987, 0.0987], ["Y", "24f", 0.3093, 0, 0], ["Y", "24g", 0.5581, 0.25, 0.25], ["Ir", "16e", 0.8907, 0.8907, 0.8907], ["In", "16e", 0.333, 0.333, 0.333]], "relaxed_in": "r²SCAN", "starting_structure": "a calculated one from the Materials Project", "slab": {"atoms": 72, "thickness_A": 14.5, "surface_cell": {"a": 9.68, "b": 13.69, "gamma": 90.0}}}, "values": {"mean_surface_energy_J_per_m2": null, "work_function_eV": null}, "ground_state": {"method": "r²SCAN", "program": "dft", "energy_above_hull_meV_per_atom": 7, "magnetic_order": "ferromagnetic", "kind_of_order_is_decided_in_this_method": false}, "notes_on_the_results": {"notes": ["More than 3.5 Å below the face, neighbouring atoms move 0.5 Å against each other as the slab relaxes, so it may no longer be a piece of this crystal. So its figures are unreliable, and none is given as a value.", "The cut breaks 15.1 Y–Y (3.46 to 3.69 Å), 9.8 Y–In (3.25 to 3.47 Å) and 7.5 Y–Ir (2.81 to 3.46 Å) bonds per nm², for the two new faces together.", "The remaining notes are on the crystal's structure and ground state.", "DFT often gives a metal weak moments that the real one lacks, so this one's may not be real.", "The moments vanish in a run with spin–orbit coupling, so the magnetic order that is given may exist only without it."], "on_the_method": {"known_error": "None applies, since it gives no value."}}, "run_times": {"this_property": ["The learned potential PET-OMat, first guess at the structure, which DFT may not use (24 atoms): 8 s on 4 vCPUs (Intel Xeon).", "The learned potential PET-OMat, screening and relaxations of candidate slabs, 3 runs (at most 96 atoms): from 73 s (1 face) to 3.0 min (8 faces) on 16 vCPUs, summing to 5.4 min.", "r²SCAN relaxation in a fixed cell, 5 runs (spin-polarised, cell with vacuum): from 3.0 min (48 atoms, 16 k-points, 5 steps) to 52 min (72 atoms, 12 k-points, 6 steps) on 16 vCPUs, summing to 1.9 h.", "r²SCAN relaxation in a fixed cell (96 atoms, 8 k-points, spin-polarised, cell with vacuum, 5 steps): 12 min on 32 vCPUs (Intel Xeon).", "r²SCAN single point, 3 runs (spin-polarised): from 9 s (48 atoms, 36 k-points, cell with vacuum) to 17 s (24 atoms, 324 k-points) on one H100 GPU, summing to 38 s.", "r²SCAN single point, 6 runs (spin-polarised): from 7.7 min (24 atoms, 336 k-points) to 40 min (72 atoms, 24 k-points, cell with vacuum) on 16 vCPUs, summing to 1.8 h.", "r²SCAN single point (48 atoms, 180 k-points, spin-polarised): 16 min on 32 vCPUs (Intel Xeon).", "Together these used 76 vCPU-hours and 38 s of an H100.", "These runs were for 6 cuts of its faces together."]}}